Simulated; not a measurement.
{"material": "amorphous SiO₂/largely crystalline HfO₂ with an oxide layer of 50% La and 50% Nb, at 10.9×10¹⁴ cations/cm²", "family": "thinner and thicker dipole layers between amorphous silica and largely crystalline hafnia", "design": {"dopant": "La", "codopant": "Nb", "share": 50, "cations": 12}, "added_cations_1e14_per_cm2": {"La": 5.44, "Nb": 5.44}, "method": "Learned potentials made this structure. NEP89 quenched the two films, and PET-MAD relaxed them, and then, with every mass set to 25 u, melted the middle of the stack at 5000 K, held it at 3200 K for 4.5 ps, cooled it to 1400 K in 9 ps and then to 100 K, and relaxed it. r²SCAN at 500 eV (PAW, Γ point, dipole correction) then relaxed it for up to 12 steps, towards 0.12 eV/Å. Atoms tagged 0 stayed where the potentials put them, and those tagged 2 moved as one body. The undoped stacks' and crystalline oxides' values were calculated beforehand in the DFT code, with the same PAW files. A threshold shift is the vacuum step of a blank, which is the same stack with a layer of HfO₂, less this stack's. The blank's layer has as many cations as this one. What HSE06 adds to the blank is taken from a blank with eight. No cell was tested for whether bonds still join the silica to the hafnia.", "check_against_measurements": "At this dose the method failed its check. With La, Al and Y, mean shifts from the blank were 0.37 V off, where predicting no shift gives 0.29, though the three came out in the measured order. From the stack with no layer, which wasn't the check's zero, they were 0.20 V off. The measured values were interpolated or scaled from other doses, and the other elements and quantities are unchecked at this one. Measured with La alone, in other stacks: −55 mV for each 10¹⁴/cm² (Suarez-Segovia et al., IEEE Electron Device Letters), and −0.35 V from a cap of unknown dose (Sato et al., VLSI Symposium 2008). No measured shift was compared for Nb.", "limits": "There is no silicon channel, gate metal or fixed charge, and the layer was put at the interface by hand. The potentials have no explicit long-range electrostatics. PET-MAD's energies favour large dipoles more than r²SCAN's do, so it probably exaggerates differences between layers. The slab's free faces can set its gap. The melt's height is fixed by an assumed volume for each oxide, which the added thickness mostly repeats.", "note": "This is one small glass. Its step scatters from glass to glass by 0.6 to 1.2 V, depending on the layer, so only the mean of many is a prediction. A state's shares are as the DFT code divides it among the atoms, and another division would give other shares.", "zero_of_the_shifts": "The blank only adds HfO₂ to HfO₂, which should shift nothing, yet its vacuum step lies 0.41 ± 0.05 V from that of the stack with no layer, for an unknown cause. So the zero of these shifts is unsure by about that much, and those from the blank were mostly more negative than the measured ones.", "threshold_shift_of_all_cells_V": {"mean": -0.447, "standard_error": 0.075, "cells": 128, "mean_from_the_stack_with_no_layer": -0.037}, "r2SCAN": {"vacuum_step_hafnia_less_silica_eV": -0.759, "slab_gap_eV": 3.365, "highest_filled_state_shares": {"O": 0.93, "Si": 0.0, "Hf": 0.06, "Nb": 0.01, "La": 0.0}, "lowest_empty_state_shares": {"O": 0.28, "Si": 0.02, "Hf": 0.0, "Nb": 0.68, "La": 0.02}, "threshold_shift_V": -0.897, "largest_force_left_eV_per_angstrom": 0.111, "dopants": {"La": {"effective_coordination_number": 5.2, "oxygen_bond_angstrom": 2.426, "share_of_its_oxygens_on_Si": 0.32, "share_of_its_oxygens_on_Hf": 0.32}, "Nb": {"effective_coordination_number": 4.7, "oxygen_bond_angstrom": 1.935, "share_of_its_oxygens_on_Si": 0.24, "share_of_its_oxygens_on_Hf": 0.41}}, "Si_O_Si_bridges": 42, "oxygens_on_one_Si": 12, "O_O_bonds": 0}, "structure_from_the_learned_potentials": {"cell_angstrom": [10.5, 10.5, 31.0], "elements": "O Si O O Si O O O O O O O Si Si O O Si Si O O Si O O O O O O Si Si O Si Si O Si Si Si O Si O O O Si Si O O O O O Si Si O O Si Si O O O O O O Si O O O O Si O O O O Si O O O O Hf O O Hf O O O O O O O Hf O O O O O O Hf O O O O Hf O O O Hf Hf O O Hf Hf O O O O O O O O Hf O Hf O Hf Hf O Hf O Hf O Hf O Hf Hf O Hf O O Hf O Hf Hf O O Hf O Hf Nb O O O O O O O O O O O La O Nb La O O Nb Nb O O O La O O O La O La O O Nb O Nb La", "tags": "111010100010011100000100100111111011000101011111000100100001010010110010122222112211112221212122112212111122211111121222122221212111212122211211111111111111111111111111111111111111", "positions_angstrom": [[2.73, 5.529, 10.341], [2.099, 6.834, 11.08], [0.632, 3.745, 12.308], [10.174, 3.996, 5.165], [8.499, 1.975, 10.62], [6.128, 1.006, 5.643], [5.703, 1.375, 10.19], [4.032, 7.667, 8.266], [0.287, 7.834, 7.481], [8.171, 8.088, 7.831], [7.756, 1.076, 11.778], [9.475, 1.37, 5.556], [5.433, 10.312, 6.537], [3.299, 4.219, 9.544], [9.739, 8.488, 9.868], [10.104, 2.012, 10.771], [9.619, 8.668, 8.231], [2.504, 10.096, 6.799], [2.319, 4.42, 5.544], [2.261, 8.677, 5.997], [0.765, 8.012, 5.937], [6.785, 6.958, 9.848], [1.303, 0.606, 6.426], [10.314, 9.224, 5.326], [8.492, 6.972, 11.757], [5.412, 8.695, 6.22], [7.575, 3.194, 5.467], [3.594, 0.9, 16.814], [6.123, 1.271, 11.77], [4.833, 3.999, 10.142], [6.898, 6.849, 11.454], [10.265, 3.563, 13.743], [10.33, 4.312, 9.757], [4.936, 7.294, 6.962], [6.139, 3.897, 11.125], [0.638, 3.307, 10.744], [6.409, 2.52, 7.77], [6.594, 1.3, 8.831], [6.242, 6.45, 7.409], [2.148, 3.12, 10.075], [8.523, 5.543, 8.389], [9.812, 7.877, 11.386], [10.264, 0.127, 6.21], [8.143, 1.208, 9.245], [2.586, 2.139, 16.63], [5.232, 0.274, 12.597], [6.37, 5.312, 11.883], [5.926, 7.747, 12.32], [9.132, 2.937, 5.874], [0.816, 5.0, 5.797], [6.099, 10.469, 8.02], [2.019, 7.948, 9.934], [6.217, 2.586, 6.144], [9.75, 4.507, 8.263], [2.713, 10.018, 16.906], [9.269, 3.171, 7.478], [0.504, 5.069, 7.395], [4.152, 6.164, 6.086], [0.719, 6.55, 5.233], [4.213, 9.25, 10.426], [3.755, 4.588, 6.316], [5.845, 2.812, 12.342], [2.544, 9.824, 8.391], [3.454, 4.271, 7.88], [2.472, 10.142, 12.594], [7.463, 6.754, 8.402], [7.606, 3.397, 10.537], [9.579, 4.932, 14.207], [3.888, 0.28, 6.396], [4.923, 3.544, 5.818], [3.268, 8.691, 9.252], [9.679, 10.195, 7.673], [10.334, 6.25, 19.981], [2.872, 2.449, 23.815], [0.146, 2.441, 24.01], [4.276, 7.691, 24.305], [2.904, 0.692, 25.766], [8.156, 0.693, 25.766], [8.762, 0.831, 20.68], [0.004, 4.246, 18.542], [0.14, 5.938, 24.014], [8.15, 4.192, 25.78], [2.271, 9.541, 20.124], [7.747, 0.461, 18.981], [2.894, 7.427, 18.387], [7.813, 5.659, 20.424], [9.523, 4.188, 24.305], [2.9, 4.19, 25.775], [0.465, 0.686, 25.824], [6.971, 0.992, 16.606], [2.863, 5.935, 23.818], [2.626, 4.75, 17.278], [8.113, 5.936, 23.82], [6.358, 1.935, 18.357], [8.123, 2.452, 23.819], [0.147, 9.436, 24.006], [10.064, 0.754, 22.263], [4.712, 7.624, 22.192], [1.614, 2.44, 25.397], [8.153, 7.689, 25.77], [1.955, 7.73, 21.861], [5.711, 7.696, 25.835], [1.355, 5.845, 18.503], [5.895, 9.42, 21.898], [2.347, 5.864, 20.245], [7.18, 0.461, 21.833], [4.276, 4.192, 24.304], [6.865, 2.444, 25.402], [5.392, 9.44, 24.013], [2.189, 2.13, 19.864], [5.074, 6.392, 19.919], [8.472, 8.362, 18.472], [9.929, 7.632, 22.185], [5.462, 4.252, 22.136], [0.897, 3.05, 14.861], [0.461, 7.689, 25.83], [0.997, 5.866, 21.834], [5.716, 0.692, 25.827], [9.528, 7.687, 24.302], [5.709, 4.192, 25.834], [3.39, 7.76, 20.353], [4.282, 0.694, 24.301], [2.901, 7.689, 25.772], [6.86, 5.941, 25.405], [5.397, 2.444, 24.012], [6.159, 2.366, 21.928], [5.389, 5.944, 24.019], [0.938, 9.504, 21.775], [2.87, 9.439, 23.817], [6.076, 6.087, 21.565], [8.918, 7.678, 20.376], [9.895, 4.302, 21.837], [1.613, 9.436, 25.397], [4.798, 9.42, 20.273], [8.122, 9.439, 23.818], [1.056, 2.433, 21.665], [0.459, 4.188, 25.831], [9.533, 0.688, 24.3], [6.863, 9.441, 25.399], [9.878, 9.541, 20.401], [7.192, 7.96, 21.398], [1.609, 5.936, 25.401], [7.884, 2.787, 21.029], [3.552, 0.71, 20.354], [5.883, 10.04, 15.134], [4.417, 0.92, 18.207], [4.669, 0.732, 22.203], [4.101, 3.886, 14.637], [6.419, 8.975, 16.535], [3.103, 7.339, 12.26], [5.599, 3.432, 17.235], [1.884, 4.123, 22.114], [0.809, 7.074, 16.951], [8.997, 8.848, 15.679], [4.582, 0.939, 15.508], [0.55, 6.777, 11.604], [9.689, 0.144, 14.138], [2.064, 0.71, 21.936], [9.018, 4.165, 19.967], [10.276, 7.026, 14.587], [5.309, 2.088, 20.16], [1.522, 8.533, 14.901], [8.273, 9.741, 17.207], [3.938, 9.282, 12.347], [7.345, 0.01, 14.195], [10.123, 2.261, 20.105], [9.93, 8.903, 12.62], [0.656, 2.04, 17.973], [1.957, 5.563, 14.646], [4.625, 8.875, 14.236], [3.858, 7.112, 16.022], [4.668, 6.352, 13.93], [7.92, 3.415, 18.633], [6.452, 3.234, 15.123], [6.159, 5.444, 15.467], [9.738, 0.441, 16.978], [2.39, 8.167, 16.469], [9.17, 2.38, 13.749], [2.473, 4.031, 15.464], [5.043, 5.691, 17.575]]}, "structure_after_r2SCAN": {"cell_angstrom": [10.5, 10.5, 31.0], "elements": "O Si O O Si O O O O O O O Si Si O O Si Si O O Si O O O O O O Si Si O Si Si O Si Si Si O Si O O O Si Si O O O O O Si Si O O Si Si O O O O O O Si O O O O Si O O O O Si O O O O Hf O O Hf O O O O O O O Hf O O O O O O Hf O O O O Hf O O O Hf Hf O O Hf Hf O O O O O O O O Hf O Hf O Hf Hf O Hf O Hf O Hf O Hf Hf O Hf O O Hf O Hf Hf O O Hf O Hf Nb O O O O O O O O O O O La O Nb La O O Nb Nb O O O La O O O La O La O O Nb O Nb La", "tags": "111010100010011100000100100111111011000101011111000100100001010010110010122222112211112221212122112212111122211111121222122221212111212122211211111111111111111111111111111111111111", "positions_angstrom": [[2.874, 5.506, 10.364], [2.172, 6.8, 11.04], [0.688, 3.652, 12.273], [10.174, 3.996, 5.165], [8.569, 1.93, 10.537], [6.128, 1.006, 5.643], [5.711, 1.347, 10.181], [4.032, 7.667, 8.266], [0.287, 7.834, 7.481], [8.171, 8.088, 7.831], [7.834, 1.059, 11.701], [9.475, 1.37, 5.556], [5.433, 10.312, 6.537], [3.358, 4.192, 9.532], [9.776, 8.453, 9.853], [10.174, 1.961, 10.658], [9.619, 8.668, 8.231], [2.504, 10.096, 6.799], [2.319, 4.42, 5.544], [2.261, 8.677, 5.997], [0.765, 8.012, 5.937], [6.796, 6.982, 9.837], [1.303, 0.606, 6.426], [10.314, 9.224, 5.326], [8.591, 6.882, 11.694], [5.412, 8.695, 6.22], [7.575, 3.194, 5.467], [4.034, 0.802, 16.565], [6.21, 1.218, 11.732], [4.898, 3.937, 10.096], [7.0, 6.805, 11.419], [10.418, 3.4, 13.745], [10.354, 4.297, 9.745], [4.936, 7.294, 6.962], [6.224, 3.838, 11.044], [0.681, 3.272, 10.698], [6.409, 2.52, 7.77], [6.594, 1.3, 8.831], [6.242, 6.45, 7.409], [2.193, 3.113, 10.04], [8.523, 5.543, 8.389], [9.917, 7.769, 11.329], [10.264, 0.127, 6.21], [8.153, 1.162, 9.185], [2.985, 2.008, 16.374], [5.408, 0.179, 12.587], [6.476, 5.253, 11.792], [6.049, 7.692, 12.308], [9.132, 2.937, 5.874], [0.816, 5.0, 5.797], [6.099, 10.469, 8.02], [2.04, 7.904, 9.896], [6.217, 2.586, 6.144], [9.75, 4.507, 8.263], [3.139, 9.93, 16.682], [9.269, 3.171, 7.478], [0.504, 5.069, 7.395], [4.152, 6.164, 6.086], [0.719, 6.55, 5.233], [4.19, 9.26, 10.463], [3.755, 4.588, 6.316], [5.967, 2.771, 12.283], [2.544, 9.824, 8.391], [3.454, 4.271, 7.88], [2.537, 10.268, 12.668], [7.463, 6.754, 8.402], [7.685, 3.359, 10.442], [9.69, 4.726, 14.279], [3.888, 0.28, 6.396], [4.923, 3.544, 5.818], [3.282, 8.702, 9.263], [9.679, 10.195, 7.673], [10.862, 6.127, 19.714], [3.522, 2.318, 23.529], [0.796, 2.31, 23.724], [4.926, 7.559, 24.019], [3.554, 0.561, 25.48], [8.806, 0.562, 25.48], [9.292, 0.684, 20.421], [0.495, 4.112, 18.268], [0.79, 5.806, 23.728], [8.8, 4.061, 25.495], [2.796, 9.426, 19.847], [8.278, 0.341, 18.709], [3.333, 7.338, 18.13], [8.338, 5.509, 20.145], [10.173, 4.057, 24.02], [3.55, 4.058, 25.49], [1.115, 0.555, 25.539], [7.379, 0.734, 16.363], [3.514, 5.804, 23.532], [3.054, 4.605, 17.009], [8.763, 5.804, 23.534], [6.854, 1.789, 18.063], [8.773, 2.32, 23.534], [0.797, 9.305, 23.72], [10.632, 0.623, 21.968], [5.265, 7.498, 21.897], [2.264, 2.309, 25.112], [8.803, 7.557, 25.485], [2.516, 7.604, 21.582], [6.362, 7.564, 25.549], [1.835, 5.721, 18.256], [6.422, 9.289, 21.588], [2.892, 5.722, 19.958], [7.722, 0.323, 21.574], [4.926, 4.061, 24.019], [7.515, 2.312, 25.116], [6.043, 9.309, 23.727], [2.687, 1.992, 19.576], [5.6, 6.282, 19.607], [8.886, 8.224, 18.267], [10.505, 7.513, 21.904], [5.997, 4.125, 21.85], [1.113, 2.869, 14.774], [1.112, 7.558, 25.544], [1.558, 5.728, 21.545], [6.366, 0.561, 25.542], [10.178, 7.555, 24.016], [6.359, 4.061, 25.548], [3.917, 7.642, 20.065], [4.932, 0.562, 24.015], [3.551, 7.557, 25.487], [7.51, 5.81, 25.119], [6.047, 2.313, 23.726], [6.694, 2.236, 21.627], [6.039, 5.812, 23.733], [1.485, 9.377, 21.481], [3.52, 9.308, 23.531], [6.604, 5.965, 21.243], [9.449, 7.542, 20.122], [10.471, 4.144, 21.54], [2.263, 9.305, 25.112], [5.331, 9.297, 19.962], [8.772, 9.308, 23.532], [1.596, 2.31, 21.361], [1.109, 4.056, 25.546], [10.183, 0.557, 24.014], [7.513, 9.309, 25.114], [10.41, 9.405, 20.114], [7.731, 7.819, 21.142], [2.259, 5.805, 25.116], [8.423, 2.652, 20.77], [4.065, 0.594, 20.073], [6.26, 9.883, 14.91], [4.875, 0.832, 17.946], [5.226, 0.599, 21.909], [4.413, 3.763, 14.435], [6.826, 8.774, 16.285], [3.117, 7.381, 12.231], [6.177, 3.329, 16.967], [2.443, 3.989, 21.838], [1.236, 6.956, 16.749], [9.408, 8.632, 15.501], [5.037, 0.869, 15.288], [0.619, 6.62, 11.508], [10.188, -0.011, 14.086], [2.622, 0.588, 21.674], [9.539, 4.014, 19.683], [10.605, 6.837, 14.468], [5.847, 1.964, 19.867], [1.813, 8.457, 14.731], [8.636, 9.565, 16.972], [3.946, 9.295, 12.416], [7.73, -0.323, 13.952], [10.632, 2.111, 19.819], [10.167, 8.748, 12.564], [1.019, 1.864, 17.663], [2.212, 5.362, 14.396], [4.711, 8.828, 14.197], [4.158, 6.912, 15.783], [4.792, 6.2, 13.703], [8.464, 3.222, 18.358], [6.985, 3.248, 14.813], [6.489, 5.377, 15.148], [10.121, 0.3, 16.602], [2.787, 8.086, 16.237], [9.325, 2.211, 13.746], [2.795, 3.849, 15.25], [5.456, 5.554, 17.286]]}, "run_times": ["melt and quench of 2 cells with the learned potential PET-MAD, 64 runs (180 atoms): 2,250 to 5,180 s each on 4 vCPUs (AMD EPYC, Intel Xeon).", "r²SCAN relaxation, 128 runs (180 atoms): 137 to 967 s each on 16 vCPUs (AMD EPYC, Intel Xeon).", "HSE06 single point, 4 runs (180 atoms): 591 to 1,078 s each on 16 vCPUs (AMD EPYC, Intel Xeon)."]}